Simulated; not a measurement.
{"formula": "Eu2O2(SO4)", "space_group": "C2/c", "property": "relaxed structure and ground state", "method": {"name": "vdW-DF3-opt2", "program": "VASP 6.6.1", "in_general": "The crystal is relaxed with density functional theory in VASP, a plane-wave PAW code, using vdW-DF3-opt2, a nonlocal van der Waals functional, with spin. DFT starts from a learned potential's guess (PET-MAD or PET-OMat) where that lies near the starting structure, and from the starting structure too where the guess goes far. A few collinear magnetic orders are tried wherever a moment survives, and the relaxation keeps the starting symmetry unless such an order lowers it. All this is at 0 K, for perfectly ordered crystals, without zero-point energy, spin–orbit coupling or a Hubbard U. VASP gives the energies, forces and stresses, and our own optimiser moves the atoms and the cell, with the stress corrected for the finite cutoff.", "caveats": ["The ground state's runs didn't search the filling of the open d or f shell, so a state of lower energy, perhaps with a gap, may have been missed."]}, "caution": "Some of these results are doubtful; see the notes after them.", "structure": {"cell": {"a": 13.643, "b": 4.216, "c": 8.17, "beta": 107.78}, "sites": [["Eu", "8f", 0.1695, 0.0096, 0.0843], ["S", "4e", 0, 0.4462, 0.25], ["O", "8f", 0.001, 0.2367, 0.3987], ["O", "8f", 0.0945, 0.3558, 0.7966], ["O", "8f", 0.2448, 0.4811, 0.6224]], "relaxed_in": "vdW-DF3-opt2", "starting_structure": "a measured one from the Crystallography Open Database", "before_relaxation": {"space_group": "C2/c", "cell": {"a": 13.67, "b": 4.193, "c": 8.139, "beta": 107.46}, "sites": [["Eu", "8f", 0.1698, 0.0046, 0.0847], ["S", "4e", 0, 0.4598, 0.25], ["O", "8f", 0.0003, 0.2309, 0.3951], ["O", "8f", 0.0925, 0.3553, 0.7958], ["O", "8f", 0.2461, 0.4889, 0.6237]]}}, "values": {"volume_Å3_per_atom": 12.43, "density_g_per_cm3": 6.41, "formation_energy_eV_per_atom": -2.546, "band_gap_eV": 0.0, "magnetic_order": "ferromagnetic", "net_spin_moment_μB_per_formula_unit": 12.0, "largest_atomic_spin_moment_μB": 6.03}, "measured": ["Measured at an unlisted temperature: a = 13.670 Å, b = 4.193 Å, c = 8.139 Å and β = 107.46° (Zeitschrift für anorganische und allgemeine Chemie 628, 2171, 2002; COD 1531329). The relaxed volume is 0.6% larger. In the measured cell, the relaxed fractional coordinates put every atom within 0.06 Å of its measured place."], "notes_on_the_results": {"notes": ["Relaxed Eu₂O₂(SO₄): space group C2/c, 18 atoms in the primitive cell, 12.43 Å³ per atom, 6.41 g/cm³", "Neighbours: Eu has 8 O at 2.29 to 2.74 Å [1 more O at 3.12 Å]. S has 4 O (2 at 1.48 and 2 at 1.50 Å). O1 has 1 S at 1.50 Å and 2 Eu at 2.56 Å. O2 has 1 S at 1.48 Å and 2 Eu at 2.69 and 2.74 Å. O3 has 4 Eu at 2.29 to 2.36 Å. The shortest Eu–Eu distance is 3.56 Å.", "Formation energy: −2.546 eV per atom, from bcc Eu (space group Im-3m, antiferromagnetic in vdW-DF3-opt2), orthorhombic S₈ (space group Fddd) and O₂ molecules.", "A moment of about 6 μB marks Eu as trivalent, or nearly so. The real trivalent ion has no moment in its ground state, since its orbital moment, which is left out here, cancels its spin. Functionals also tend to put its one empty majority-spin 4f level too low, which can make a gap far too narrow.", "Magnetism: undecided, since the lowest states are too close to rank with confidence. One has opposed spins and no net moment, and the results here are for another, which is ferromagnetic, with a net moment of 12.00 μB per formula unit (μ₀M = 1.250 T). The moments within atomic spheres, whose radii are about 0.4 of each atom's shortest bond and so grow with it, are Eu 6.03, O3 −0.25 μB.", "This is the lowest state found from 11 collinear starts. On the structure relaxed from parallel spins, rougher runs with fewer k-points give the states these energies in meV per Eu, by the share of Eu–Eu pairs that are opposed: parallel, 0; none at 3.56 Å, none at 3.60 Å and all at 4.40 Å, +1.9; half at 3.56 Å, half at 3.60 Å and half at 4.40 Å, +75; all at 3.56 Å, none at 3.60 Å and all at 4.40 Å, +91. With the full k-points, and relaxed only where that promised a gain, the best other state lies 1.3 meV per Eu higher. The list leaves out further states, from +91 up.", "Band gap (vdW-DF3-opt2): none, as the valence and conduction bands overlap, by at least 0.12 eV. The density of states at the Fermi level, averaged over about 0.1 eV, is 1.02 per eV per atom. Its spin polarisation is 100%, in favour of the majority spin. It is a half-metal: the minority spin has a gap of 5.07 eV, with the Fermi level 1.17 eV above the gap's lower edge. But vdW-DF3-opt2 puts europium's filled 4f states too high, which often closes a gap, and makes what is said of the two spins unreliable. The electrons here nearly fill whole bands, so the real crystal may well be a semiconductor."], "on_the_method": {"caveats": ["A moment of about 6 μB marks Eu as trivalent, or nearly so. The real trivalent ion has no moment in its ground state, since its orbital moment, which is left out here, cancels its spin. Functionals also tend to put its one empty majority-spin 4f level too low, which can make a gap far too narrow.", "The density of states at the Fermi level, averaged over about 0.1 eV, is 1.02 per eV per atom. Its spin polarisation is 100%, in favour of the majority spin. It is a half-metal: the minority spin has a gap of 5.07 eV, with the Fermi level 1.17 eV above the gap's lower edge. But vdW-DF3-opt2 puts europium's filled 4f states too high, which often closes a gap, and makes what is said of the two spins unreliable."]}}, "run_times": {"this_calculation": ["VASP, vdW-DF3-opt2 single point, 17 runs (spin-polarised): from 2.1 min (18 atoms, 24 k-points, light settings) to 36 min (36 atoms, 36 k-points, light settings) on 32 vCPUs, summing to 3.1 h.", "The learned potential PET-OMat, finite-difference Hessian to precondition DFT's relaxation (18 atoms): 11 s on 4 vCPUs (AMD EPYC).", "VASP, vdW-DF3-opt2 relaxation (18 atoms, 108 k-points, spin-polarised, 4 steps): 13 min on 32 vCPUs (AMD EPYC).", "VASP, vdW-DF3-opt2 single point with band energies (18 atoms, 240 k-points, bands at 206 k-points, spin-polarised): 21 min on 32 vCPUs (AMD EPYC).", "Together these used 117 vCPU-hours."]}}